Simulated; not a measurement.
{"series": "Cl on S's site in different crystals", "what_changes": "the host, in order of its band gap", "about": "These values are gathered from the members' own records, and the series may have further members that aren't given here. A pair of members is compared in the methods that have both. The methods disagree on it if two put it in opposite orders, each by more than any stated margin, and it's otherwise too close to tell if one is within that margin. Signs are counted likewise. A percentage is null where the mean size is within the margin. Agreement between methods doesn't show that they're right.", "quantities": [{"quantity": "the donor level, at which it stops being positive, in eV below the conduction-band bottom", "methods_and_checks": ["Each member is one guest atom in a supercell at one k-point, corrected for the cell's size, and usually by a larger cell in r²SCAN, which in narrow gaps has four. With VASP its structures were searched for in PBEsol and relaxed in r²SCAN, with rVV10 where that is named. The hybrids HSE06 and DD-RSH-CAM, in our DFT code, start mainly from those and from each other's, and r²SCAN's levels are set against HSE06's band edges, so the three aren't independent. Spin–orbit coupling is left out. Where an element has several sites, members may be on different ones. A value that isn't settled is left out, and the members' own records have further doubts. On 104 measured levels r²SCAN was 14% of the gap off on average, which passed our mark. It missed on 3d metals on a site and in Ge. On 105 measured levels HSE06 was 13% of the gap off on average, which passed our mark. It missed on 3d metals on a site, on interstitials and in Ge. On 98 measured levels DD-RSH-CAM was 16% of the gap off on average, which passed our mark. It missed on 3d metals on a site, on interstitials, in Ge, on single acceptors, on interstitial hydrogen and on 3d metals. The tests of the method as it's run here weren't blind: the calculation, and our rules for which values count, were refined after results on those cases had been seen, though nothing was fitted to them. In earlier blind tests against measurement, all three passed our mark on hydrogen and missed it on single donors, and r²SCAN passed it on 3d metals and missed it on single acceptors. A level in the gap is never negative, so the tally of signs says nothing here."], "members": [{"member": "PbS (Fm-3m)", "note": "A hydrogen-like model gives it in each method.", "r²SCAN+rVV10": 0.0, "HSE06": 0.0, "DD-RSH-CAM": 0.0}, {"member": "MoS2 (P6_3/mmc)", "r²SCAN+rVV10": 0.45, "HSE06": 0.47, "DD-RSH-CAM": 0.51}, {"member": "MoS2 (R3m)", "r²SCAN+rVV10": 0.43, "HSE06": 0.42, "DD-RSH-CAM": 0.46}, {"member": "Ge4Se3S (P-1)", "note": "A hydrogen-like model gives it in each method.", "r²SCAN+rVV10": 0.01, "HSE06": 0.01, "DD-RSH-CAM": 0.01}, {"member": "WS2 (P6_3/mmc)", "r²SCAN+rVV10": 0.41, "HSE06": 0.5, "DD-RSH-CAM": 0.49}, {"member": "Ge4SeS3 (P-1)", "note": "It is (+1/−1) in each method.", "r²SCAN+rVV10": 0.31, "HSE06": 0.29, "DD-RSH-CAM": 0.24}, {"member": "HfS2 (P-3m1)", "note": "A hydrogen-like model gives it in r²SCAN+rVV10. A spread carrier makes it less sure in HSE06. It isn't settled in DD-RSH-CAM.", "r²SCAN+rVV10": 0.02, "HSE06": 0.14}, {"member": "Sb2S3 (Pnma)", "note": "It is (+1/−1) in each method.", "r²SCAN+rVV10": 0.4, "HSE06": 0.37, "DD-RSH-CAM": 0.36}, {"member": "CdS (F-43m)", "note": "A hydrogen-like model gives it in each method.", "r²SCAN": 0.03, "HSE06": 0.03, "DD-RSH-CAM": 0.03}, {"member": "CdS (P6_3mc)", "note": "A hydrogen-like model gives it in each method.", "r²SCAN+rVV10": 0.03, "HSE06": 0.03, "DD-RSH-CAM": 0.03}, {"member": "Zn4SeS3 (P-43m)", "note": "It is (+1/−1) in each method.", "r²SCAN": 0.16, "HSE06": 0.07, "DD-RSH-CAM": 0.29}, {"member": "ZnS (F-43m)", "note": "It is (+1/−1) in r²SCAN and DD-RSH-CAM. A hydrogen-like model gives it in HSE06.", "r²SCAN": 0.05, "HSE06": 0.04, "DD-RSH-CAM": 0.12}], "agreement": {"margin": 0.05, "all methods": {"on_each_member's_sign": {"agree": 6, "disagree": 0, "too_close_to_tell": 6}, "on_each_pair's_order": {"agree": 40, "disagree": 0, "too_close_to_tell": 23}}, "DD-RSH-CAM against HSE06": {"on_each_member's_sign": {"agree": 6, "disagree": 0, "too_close_to_tell": 5}, "on_each_pair's_order": {"agree": 37, "disagree": 0, "too_close_to_tell": 18}, "mean_difference": 0.0282, "mean_absolute_difference_as_percent_of_the_mean_size": 20.2, "mean_absolute_difference_in_changes_between_members_as_percent_of_their_mean_size": 30.1}, "r²SCAN+rVV10 against HSE06": {"on_each_member's_sign": {"agree": 5, "disagree": 0, "too_close_to_tell": 4}, "on_each_pair's_order": {"agree": 24, "disagree": 0, "too_close_to_tell": 12}, "mean_difference": -0.0189, "mean_absolute_difference_as_percent_of_the_mean_size": 13.0, "mean_absolute_difference_in_changes_between_members_as_percent_of_their_mean_size": 22.6}, "r²SCAN against HSE06": {"on_each_member's_sign": {"agree": 1, "disagree": 0, "too_close_to_tell": 2}, "on_each_pair's_order": {"agree": 0, "disagree": 0, "too_close_to_tell": 3}, "mean_difference": 0.0333, "mean_absolute_difference_as_percent_of_the_mean_size": null, "mean_absolute_difference_in_changes_between_members_as_percent_of_their_mean_size": null}}}, {"quantity": "the acceptor level, at which it turns negative, in eV above the valence-band top", "methods_and_checks": ["Each member is one guest atom in a supercell at one k-point, corrected for the cell's size, and usually by a larger cell in r²SCAN, which in narrow gaps has four. With VASP its structures were searched for in PBEsol and relaxed in r²SCAN, with rVV10 where that is named. The hybrids HSE06 and DD-RSH-CAM, in our DFT code, start mainly from those and from each other's, and r²SCAN's levels are set against HSE06's band edges, so the three aren't independent. Spin–orbit coupling is left out. Where an element has several sites, members may be on different ones. A value that isn't settled is left out, and the members' own records have further doubts. On 104 measured levels r²SCAN was 14% of the gap off on average, which passed our mark. It missed on 3d metals on a site and in Ge. On 105 measured levels HSE06 was 13% of the gap off on average, which passed our mark. It missed on 3d metals on a site, on interstitials and in Ge. On 98 measured levels DD-RSH-CAM was 16% of the gap off on average, which passed our mark. It missed on 3d metals on a site, on interstitials, in Ge, on single acceptors, on interstitial hydrogen and on 3d metals. The tests of the method as it's run here weren't blind: the calculation, and our rules for which values count, were refined after results on those cases had been seen, though nothing was fitted to them. In earlier blind tests against measurement, all three passed our mark on hydrogen and missed it on single donors, and r²SCAN passed it on 3d metals and missed it on single acceptors. A level in the gap is never negative, so the tally of signs says nothing here."], "members": [{"member": "PbS (Fm-3m)", "note": "None is counted, though there may be one, in each method."}, {"member": "MoS2 (P6_3/mmc)", "r²SCAN+rVV10": 1.41, "HSE06": 1.3, "DD-RSH-CAM": 1.28}, {"member": "MoS2 (R3m)", "r²SCAN+rVV10": 1.38, "HSE06": 1.27, "DD-RSH-CAM": 1.24}, {"member": "Ge4Se3S (P-1)", "note": "None is counted, though there may be one, in each method."}, {"member": "WS2 (P6_3/mmc)", "r²SCAN+rVV10": 1.51, "HSE06": 1.48, "DD-RSH-CAM": 1.51}, {"member": "Ge4SeS3 (P-1)", "note": "It is (+1/−1) in each method.", "r²SCAN+rVV10": 1.31, "HSE06": 1.35, "DD-RSH-CAM": 1.33}, {"member": "HfS2 (P-3m1)", "note": "None is counted, though there may be one, in r²SCAN+rVV10 and HSE06. It isn't settled in DD-RSH-CAM."}, {"member": "Sb2S3 (Pnma)", "note": "It is (+1/−1) in each method.", "r²SCAN+rVV10": 1.43, "HSE06": 1.46, "DD-RSH-CAM": 1.45}, {"member": "CdS (F-43m)", "note": "None was found in each method."}, {"member": "CdS (P6_3mc)", "note": "None was found in each method."}, {"member": "Zn4SeS3 (P-43m)", "note": "It is (+1/−1) in each method.", "r²SCAN": 2.87, "HSE06": 2.96, "DD-RSH-CAM": 3.42}, {"member": "ZnS (F-43m)", "note": "It is (+1/−1) in r²SCAN and DD-RSH-CAM. None was found in HSE06.", "r²SCAN": 3.32, "DD-RSH-CAM": 3.97}], "agreement": {"margin": 0.05, "all methods": {"on_each_member's_sign": {"agree": 7, "disagree": 0}, "on_each_pair's_order": {"agree": 10, "disagree": 1, "too_close_to_tell": 5}}, "HSE06 against DD-RSH-CAM": {"on_each_member's_sign": {"agree": 6, "disagree": 0}, "on_each_pair's_order": {"agree": 12, "disagree": 0, "too_close_to_tell": 3}, "mean_difference": -0.0683, "mean_absolute_difference_as_percent_of_the_mean_size": 5.6, "mean_absolute_difference_in_changes_between_members_as_percent_of_their_mean_size": 22.3}, "r²SCAN+rVV10 against DD-RSH-CAM": {"on_each_member's_sign": {"agree": 5, "disagree": 0}, "on_each_pair's_order": {"agree": 5, "disagree": 1, "too_close_to_tell": 4}, "mean_difference": 0.046, "mean_absolute_difference_as_percent_of_the_mean_size": 4.6, "mean_absolute_difference_in_changes_between_members_as_percent_of_their_mean_size": 66.2}, "r²SCAN against DD-RSH-CAM": {"on_each_member's_sign": {"agree": 2, "disagree": 0}, "on_each_pair's_order": {"agree": 1, "disagree": 0}, "mean_difference": -0.6, "mean_absolute_difference_as_percent_of_the_mean_size": 16.2, "mean_absolute_difference_in_changes_between_members_as_percent_of_their_mean_size": 18.2}}}, {"quantity": "formation energy from the elements at 0 K, with the Fermi level in mid-gap, in eV", "methods_and_checks": ["The guest comes from its element at 0 K, and any atom that it replaces returns to its own, so no compound limits their chemical potentials. The Fermi level is in the middle of HSE06's gap, and each method has its own lowest charge there. The elements have r²SCAN's structures and magnetic orders in each method, but for weak moments and moves worth under 0.05 eV, and any change that r²SCAN found in a larger supercell is added in each. Unless it's noted otherwise, the r²SCAN and rev-vdW-DF2 values are VASP's, shifted by our DFT code's difference from it on single points in r²SCAN. The HSE06 value comes from the same code and supercells as its levels, with no dispersion forces. The rev-vdW-DF2 value comes from single points in VASP on r²SCAN's structures and spins, at each charge within 0.5 eV of the lowest in r²SCAN. HSE06's and rev-vdW-DF2's formation energies haven't been checked against measurements."], "members": [{"member": "PbS (Fm-3m)", "r²SCAN+rVV10": -0.86, "HSE06": -0.72, "rev-vdW-DF2": -0.74}, {"member": "MoS2 (P6_3/mmc)", "r²SCAN+rVV10": 0.73, "HSE06": 1.06, "rev-vdW-DF2": 0.82}, {"member": "MoS2 (R3m)", "r²SCAN+rVV10": 0.74, "HSE06": 1.07, "rev-vdW-DF2": 0.83}, {"member": "Ge4Se3S (P-1)", "r²SCAN+rVV10": 0.0, "HSE06": 0.12, "rev-vdW-DF2": -0.11}, {"member": "WS2 (P6_3/mmc)", "r²SCAN+rVV10": 1.13, "HSE06": 1.51, "rev-vdW-DF2": 1.17}, {"member": "Ge4SeS3 (P-1)", "r²SCAN+rVV10": 0.01, "HSE06": 0.16, "rev-vdW-DF2": -0.09}, {"member": "HfS2 (P-3m1)", "r²SCAN+rVV10": -0.88, "HSE06": -0.69, "rev-vdW-DF2": -0.82}, {"member": "Sb2S3 (Pnma)", "r²SCAN+rVV10": -0.94, "HSE06": -0.74, "rev-vdW-DF2": -0.87}, {"member": "CdS (F-43m)", "r²SCAN": -0.86, "HSE06": -0.78, "rev-vdW-DF2": -0.85}, {"member": "CdS (P6_3mc)", "r²SCAN+rVV10": -0.82, "HSE06": -0.68, "rev-vdW-DF2": -0.77}, {"member": "Zn4SeS3 (P-43m)", "r²SCAN": 0.07, "HSE06": 0.14, "rev-vdW-DF2": 0.03}, {"member": "ZnS (F-43m)", "r²SCAN": 0.12, "HSE06": 0.2, "rev-vdW-DF2": 0.1}], "agreement": {"margin": 0.1, "all methods": {"on_each_member's_sign": {"agree": 8, "disagree": 1, "too_close_to_tell": 3}, "on_each_pair's_order": {"agree": 49, "disagree": 0, "too_close_to_tell": 17}}, "rev-vdW-DF2 against HSE06": {"on_each_member's_sign": {"agree": 8, "disagree": 1, "too_close_to_tell": 3}, "on_each_pair's_order": {"agree": 49, "disagree": 0, "too_close_to_tell": 17}, "mean_difference": -0.163, "mean_absolute_difference_as_percent_of_the_mean_size": 24.8, "mean_absolute_difference_in_changes_between_members_as_percent_of_their_mean_size": 11.9}, "r²SCAN+rVV10 against HSE06": {"on_each_member's_sign": {"agree": 7, "disagree": 0, "too_close_to_tell": 2}, "on_each_pair's_order": {"agree": 28, "disagree": 0, "too_close_to_tell": 8}, "mean_difference": -0.22, "mean_absolute_difference_as_percent_of_the_mean_size": 29.3, "mean_absolute_difference_in_changes_between_members_as_percent_of_their_mean_size": 10.9}, "r²SCAN against HSE06": {"on_each_member's_sign": {"agree": 2, "disagree": 0, "too_close_to_tell": 1}, "on_each_pair's_order": {"agree": 2, "disagree": 0, "too_close_to_tell": 1}, "mean_difference": -0.0767, "mean_absolute_difference_as_percent_of_the_mean_size": 20.5, "mean_absolute_difference_in_changes_between_members_as_percent_of_their_mean_size": 1.0}}}]}